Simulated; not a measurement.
{"compound": "Hf(C12H24N3)2Cl2", "formula": "C24H48Cl2HfN6", "g_per_mol": 670.1, "ligands_with_charges_guessed_from_their_bond_lengths": {"C12H24N3": "CC(C)N=C([N-]C(C)C)N1CCCCC1, bound by 2 N in the start", "Cl": "[Cl-], bound by 1 Cl in the start"}, "crystal": "This packing is hypothetical. The start is the measured structure of Ti(C12H24N3)2Cl2 (at 193 K, Wang et al., 2011, doi:10.1107/S1600536810053262; COD 2228746), with its Ti replaced by Hf. A real crystal of the compound, if there is one, may pack or join in another way, which would probably make it less volatile. As it's used here, it's in P-1 and is made of molecules, with 2 C24H48Cl2HfN6 in a primitive cell.", "method": "Plane-wave PAW DFT in VASP 6.6.1, at 520 eV, without spin–orbit coupling. rev-vdW-DF2 relaxed the crystal, with its cell and in its starting symmetry unless a mode at Γ proved clearly unstable, and the free molecule. r²SCAN-D4, r²SCAN+rVV10 and, in all but the dearest crystals, PBE0-D4 are single points on those structures. The compound is taken to stay this crystal and to evaporate whole: melting, other crystal forms, the loss of a ligand and decomposition weren't calculated, so a value doesn't show that it can be sublimed. Each molecule is in a cube that keeps it over 9 Å from its images, with a dipole correction. The crystal's k-mesh is 2×2×2 for its energies, in a primitive cell of 8.2×13.5×13.5 Å, and repeats over at least 10.5 Å for its relaxation. PBE0's exact exchange is cut off at 7 Å in both phases. No larger or smaller molecule was tried in the vapour. Its vibrations weren't calculated, so it has no vapour pressure, and the crystal's stability is untested.", "known_errors": ["In a check against measurements, rev-vdW-DF2 met our marks for enthalpies and temperatures, but missed our mark for changes between like compounds. They're mostly halides, carbonyls, cyclopentadienyls and β-diketonates, with no amide or alkoxide. Some vibrations, single points and gases' shapes were redone after its first scores.", "On 69 measured crystals the enthalpy's mean error was 13% in rev-vdW-DF2, 13% in r²SCAN-D4, 19% in r²SCAN+rVV10 and 11% in PBE0-D4, with biases of +8%, +3%, +17% and +3%. Part of that is the measurements', as two of one compound differ by 13% on average, in the 39 that have several. In rev-vdW-DF2 the change between 92 like pairs was off by 14 kJ/mol (81% of its mean size), with the right sign in 40 of the 53 changes of 10 kJ/mol or more.", "On 29, the kelvins at which a measured pressure is reached were off by 8%, 12%, 8% and 12%, in that order of methods, and the pressures by a mean 1.0, 1.6, 1.0 and 1.7 powers of ten. For the 16 metal-organics, hypothetical packings included, log10 of the calculated pressure over the measured one averaged +1.2, +1.9, +0.1 and +2.4, and 9 M(acac)3's entropies of sublimation were 12 to 20% too high, which r²SCAN+rVV10's high enthalpies offset.", "Hypothetical packings were off by 24% in 25 enthalpies and 15% in 6 temperatures, in rev-vdW-DF2. The worst temperature, ZrBr4's, was off by -44%.", "A second DFT program, our DFT code, repeated 44 early crystals' static energies on the same structures. It differed by a mean 1.5% in r²SCAN+rVV10, but was always lower in rev-vdW-DF2: by 4 to 7% for compounds with carbon, and by up to 18% for halides.", "In small crystals, 680 eV (six tested) or finer grids (five) moved the static energies by 0.6% at most. Another 3 Å on the least vacuum and the mesh's least repeat (eleven) moved them by up to 0.3%, or 2% in SbI3. A larger cell for the vibrations moved six crystals' entropies by up to 1.6%, and their lowest optical modes by up to 7%, but in 39 whose first cell had forces of over 0.04 eV/Å it moved the entropy by up to 6%, and in 17 of those a low mode by 10 to 58%. ", "For a random 30 early molecules of over 35 atoms, a longer search of the gas's shapes, from another seed, gained at most 0.6 kJ/mol (0.3% of the static energy). "], "spin": {"net_unpaired_electrons": "0", "about": "No other spin of the crystal's own molecule was calculated."}, "sublimation": [{"change": "Hf(C12H24N3)2Cl2, crystal → Hf(C12H24N3)2Cl2, gas", "static_energy_kJ_per_mol": {"rev-vdW-DF2": 180.0, "r²SCAN-D4": 155.8, "r²SCAN+rVV10": 186.0, "PBE0-D4": 146.8, "range": "39.2 kJ/mol, 23% of their mean size"}, "enthalpy_at_298_K_kJ_per_mol_guessed_as_2RT_less": {"rev-vdW-DF2": 175.0, "r²SCAN-D4": 150.8, "r²SCAN+rVV10": 181.1, "PBE0-D4": 141.9, "range": "39.2 kJ/mol, 24% of their mean size"}}], "parts_of_the_first_static_energy_kJ_per_mol": {"parting_the_rigid_molecules_in_rev-vdW-DF2": 193.2, "their_relaxing_in_the_gas_in_rev-vdW-DF2": -13.2, "the_D4_term_of_r²SCAN-D4": 100.2, "the_D4_term_of_PBE0-D4": 157.1}, "in_rev-vdW-DF2": {"mean_bonds_Å": {"relaxed_crystal": {"Hf–Cl": 2.436, "Hf–N": 2.199}, "gas": {"Hf–Cl": 2.409, "Hf–N": 2.207}}, "crystal": {"density_g_per_cm3": 1.552, "short_contacts_between_molecules_Å": {"H···H": 2.09, "Cl···H": 2.71, "C···H": 2.77}, "space_group": "P-1", "hall_symbol": "-P 1", "cell_Å_and_degrees": [8.215, 13.462, 13.507, 86.199, 75.818, 82.215], "fractional_sites": "Hf 0.0108 0.2177 0.2342; Cl 0.9321 0.2276 0.0708; Cl 0.7366 0.1735 0.3297; N 0.3502 0.9963 0.3031; N 0.1273 0.5008 0.2013; N 0.1678 0.0762 0.2007; N 0.1505 0.1469 0.3484; N 0.2038 0.3215 0.1808; N 0.9475 0.3753 0.2764; C 0.9837 0.9580 0.1715; C 0.2353 0.9986 0.0322; C 0.0758 0.1704 0.5320; C 0.2680 0.2826 0.4141; C 0.4542 0.2247 0.0769; C 0.2968 0.3684 0.9956; C 0.6539 0.4573 0.3065; C 0.7897 0.4111 0.4538; C 0.5025 0.9729 0.2205; C 0.3627 0.9511 0.4028; C 0.0139 0.5763 0.1590; C 0.2945 0.5298 0.1947; C 0.5552 0.8601 0.2094; C 0.4074 0.8372 0.3944; C 0.9905 0.6763 0.2108; C 0.2762 0.6283 0.2492; C 0.5705 0.8107 0.3126; C 0.1624 0.7106 0.2063; C 0.1647 0.9853 0.1471; C 0.2138 0.1770 0.4330; C 0.3503 0.3277 0.0933; C 0.8201 0.4454 0.3410; C 0.2264 0.0710 0.2870; C 0.0953 0.4022 0.2180; H 0.9370 0.9439 0.2544; H 0.9789 0.8904 0.1310; H 0.8984 0.0198 0.1472; H 0.1620 0.0625 0.0016; H 0.3683 0.0130 0.0149; H 0.2286 0.9307 0.9928; H 0.1149 0.1966 0.5971; H 0.0460 0.0927 0.5497; H 0.9591 0.2175 0.5236; H 0.3697 0.2857 0.3441; H 0.3156 0.3026 0.4789; H 0.1610 0.3388 0.4060; H 0.4946 0.1963 0.1466; H 0.5691 0.2301 0.0154; H 0.3805 0.1706 0.0559; H 0.2130 0.3195 0.9760; H 0.4092 0.3707 0.9314; H 0.2287 0.4450 0.0046; H 0.6735 0.4804 0.2250; H 0.5605 0.5140 0.3517; H 0.6013 0.3852 0.3169; H 0.7471 0.3361 0.4650; H 0.6914 0.4642 0.5008; H 0.9059 0.4082 0.4815; H 0.6066 0.0075 0.2387; H 0.4794 0.0096 0.1495; H 0.2416 0.9690 0.4588; H 0.4629 0.9813 0.4299; H 0.0704 0.5879 0.0761; H 0.8932 0.5470 0.1655; H 0.3640 0.5397 0.1136; H 0.3669 0.4699 0.2311; H 0.4611 0.8263 0.1806; H 0.6762 0.8479 0.1516; H 0.4189 0.8049 0.4698; H 0.3019 0.8059 0.3750; H 0.9204 0.6681 0.2914; H 0.9134 0.7324 0.1727; H 0.2221 0.6151 0.3316; H 0.4032 0.6508 0.2411; H 0.6765 0.8383 0.3353; H 0.6015 0.7285 0.3070; H 0.2233 0.7291 0.1257; H 0.1457 0.7798 0.2488; H 0.2437 0.9230 0.1764; H 0.3274 0.1257 0.4400; H 0.4344 0.3780 0.1107; H 0.8678 0.5190 0.3345"}, "gas": {"Hf(C12H24N3)2Cl2": {"search": "The learned potential OrbMol-v2 relaxed 88 shaken starts, with any groups turned, and no other isomer tried. DFT relaxed the shape that it has in the crystal's start, and the potential's lowest. The second ended lower, by 4.0 kJ/mol.", "ligand_atoms_at_bonding_distance": "Hf has 2 Cl and 4 N", "dipole_D": 8.23, "structure_Å": "Hf 0.874 -0.589 0.077; Cl 3.114 -0.069 0.794; Cl 1.302 -2.911 -0.405; N -2.313 -1.015 2.535; N 0.391 2.311 -2.703; N 0.008 -0.492 2.092; N -1.290 -0.991 0.350; N 0.482 1.536 -0.421; N 0.708 0.009 -2.029; C 1.411 -2.048 3.413; C 1.246 0.406 4.019; C -2.567 -2.500 -1.103; C -2.652 -0.021 -1.472; C -1.132 2.573 1.140; C 1.231 3.401 0.985; C 2.817 -0.804 -3.042; C 0.566 -1.629 -3.860; C -3.183 -2.189 2.499; C -2.514 -0.155 3.697; C -0.336 2.078 -3.948; C 1.151 3.561 -2.678; C -4.662 -1.803 2.573; C -3.968 0.322 3.738; C -1.305 3.236 -4.202; C 0.260 4.772 -2.960; C -4.923 -0.875 3.764; C -0.548 4.566 -4.245; C 0.513 -0.804 3.439; C -2.523 -1.127 -0.420; C 0.063 2.787 0.203; C 1.343 -0.449 -3.276; C -1.232 -0.855 1.682; C 0.538 1.323 -1.743; H 0.872 -2.908 2.987; H 1.729 -2.308 4.436; H 2.311 -1.873 2.806; H 2.100 0.674 3.378; H 0.579 1.280 4.089; H 1.627 0.182 5.028; H -1.731 -2.590 -1.813; H -3.512 -2.632 -1.654; H -2.465 -3.322 -0.378; H -2.637 0.978 -1.012; H -3.598 -0.134 -2.025; H -1.817 -0.086 -2.185; H -1.441 3.534 1.582; H -0.850 1.885 1.951; H -1.992 2.145 0.605; H 1.536 2.722 1.796; H 0.939 4.367 1.428; H 2.113 3.559 0.347; H 3.362 0.052 -2.615; H 3.296 -1.082 -3.995; H 2.913 -1.652 -2.347; H 0.555 -2.466 -3.145; H 1.034 -1.977 -4.794; H -0.477 -1.349 -4.080; H -2.936 -2.830 3.374; H -2.958 -2.777 1.601; H -1.820 0.694 3.633; H -2.295 -0.706 4.638; H 0.365 2.007 -4.807; H -0.872 1.122 -3.870; H 1.938 3.503 -3.462; H 1.667 3.647 -1.714; H -4.954 -1.292 1.638; H -5.273 -2.717 2.648; H -4.115 0.957 4.628; H -4.166 0.947 2.848; H -2.060 3.254 -3.395; H -1.838 3.059 -5.151; H -0.431 4.925 -2.112; H 0.888 5.675 -3.034; H -4.769 -1.437 4.705; H -5.972 -0.538 3.766; H 0.140 4.560 -5.112; H -1.244 5.406 -4.400; H -0.340 -1.043 4.094; H -3.383 -1.030 0.266; H -0.260 3.488 -0.586; H 1.329 0.376 -4.007"}}}, "run_times": ["r²SCAN single point on a molecule, to choose its spin, in VASP (81 atoms): 210 s on 32 vCPUs (AMD EPYC).", "rev-vdW-DF2 relaxation of a crystal and its cell in VASP (162 atoms): 1,423 s on 16 vCPUs (AMD EPYC).", "single points on a crystal, up to r²SCAN+rVV10, in VASP (162 atoms): 1,673 s on 16 vCPUs (AMD EPYC).", "single points on a crystal, up to PBE0, in VASP (162 atoms): 5,570 s on 32 vCPUs (AMD EPYC).", "rev-vdW-DF2 single point on a molecule in its crystal's shape, in VASP (81 atoms): 155 s on 32 vCPUs (Intel Xeon).", "a search of a molecule's shapes, with the learned potential OrbMol-v2 (81 atoms): 874 s on 8 vCPUs (Intel Xeon).", "rev-vdW-DF2 relaxation of a molecule in VASP, 2 runs (81 atoms): 1,067 to 1,437 s each on 32 vCPUs (AMD EPYC).", "single points on a molecule, up to r²SCAN+rVV10, in VASP (81 atoms): 725 s on 32 vCPUs (AMD EPYC).", "single points on a molecule, up to PBE0, in VASP (81 atoms): 541 s on 32 vCPUs (Intel Xeon)."]}